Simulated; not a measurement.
{"formula": "InSbS", "space_group": "Cm", "property": "Raman spectrum", "method": {"name": "harmonic modes at Γ, from force constants by displacements in r²SCAN+rVV10, and Born charges and Raman tensors by perturbation theory in r²SCAN, with Placzek's formula for a powder's areas at 532 nm and 300 K, off resonance", "program": "The DFT code, with our own scripts for the modes, their symmetries and their areas", "known_error": "In our tests on 40 insulators, half of 110 measured Raman lines were met within 1.4%, and nine in ten within 7%; the line of largest area was the one that is measured strongest in 8 of 10 crystals (whose spectra we took from memory), and no efficiency was set against a measured one."}, "notes": ["Strongest means of largest area. Widths aren't calculated, and a narrow line may stand taller.", "Only a few kinds of bond are examined in naming a mode's motion, so it may also stretch others.", "Stability away from Γ wasn't calculated.", "The values leave out spin–orbit coupling.", "The remaining notes are on the crystal's structure and ground state.", "Without spin–orbit coupling, a narrow gap in r²SCAN+rVV10 of a compound of Sb, Te, Hg or Tl can be too wide as well as too narrow."], "caution": "Some of these results are doubtful; see the notes after them.", "values": {"lines_allowed_by_symmetry": 15, "strongest_line_cm-1": 119, "strongest_line_percent_of_area": 26, "strongest_line_efficiency_1e-9_per_cm_per_sr": 13000, "total_efficiency_1e-9_per_cm_per_sr": 48000, "lines": [{"frequency_cm-1": 49, "symmetry": "A′", "area_percent_of_strongest": null, "kinetic_energy_and_motion": "In 55%, Sb 38%"}, {"frequency_cm-1": 52, "symmetry": "A″", "area_percent_of_strongest": 11, "kinetic_energy_and_motion": "In 49%, Sb 45%"}, {"frequency_cm-1": 62, "symmetry": "A″", "area_percent_of_strongest": 51, "kinetic_energy_and_motion": "In 77%"}, {"frequency_cm-1": 87, "symmetry": "A′", "area_percent_of_strongest": 47, "kinetic_energy_and_motion": "In 47%, S 42%"}, {"frequency_cm-1": 103, "symmetry": "A′", "area_percent_of_strongest": 20, "kinetic_energy_and_motion": "S 67%, In 31%"}, {"frequency_cm-1": 119, "symmetry": "A′", "area_percent_of_strongest": 100, "kinetic_energy_and_motion": "Sb 51%, In 44%"}, {"frequency_cm-1": 157, "symmetry": "A′", "area_percent_of_strongest": 24, "kinetic_energy_and_motion": "Sb 58%, In 34%"}, {"frequency_cm-1": 172, "symmetry": "A″", "area_percent_of_strongest": 17, "kinetic_energy_and_motion": "Sb 100%"}, {"frequency_cm-1": 175, "symmetry": "A′", "area_percent_of_strongest": 16, "kinetic_energy_and_motion": "Sb 59%, In 34%"}, {"frequency_cm-1": 201, "symmetry": "A′", "area_percent_of_strongest": 18, "kinetic_energy_and_motion": "Sb 87%"}, {"frequency_cm-1": 230, "symmetry": "A″", "area_percent_of_strongest": 12, "kinetic_energy_and_motion": "S 85%; stretches In–S"}, {"frequency_cm-1": 236, "symmetry": "A′", "area_percent_of_strongest": 28, "kinetic_energy_and_motion": "S 74%, In 24%; stretches In–S"}, {"frequency_cm-1": 266, "symmetry": "A′", "area_percent_of_strongest": 18, "kinetic_energy_and_motion": "S 81%, In 18%; stretches In–S"}, {"frequency_cm-1": 272, "symmetry": "A′", "area_percent_of_strongest": 7, "kinetic_energy_and_motion": "S 80%, In 18%; stretches In–S"}, {"frequency_cm-1": 296, "symmetry": "A″", "area_percent_of_strongest": 11, "kinetic_energy_and_motion": "S 83%, In 17%; stretches In–S"}], "optical_modes_by_where_symmetry_allows_them": {"Raman and infrared": "10A′ + 5A″"}, "mean_electronic_permittivity": 10.44}, "structure": {"cell": {"a": 12.817, "b": 4.022, "c": 7.246, "beta": 116.95}, "sites": [["In", "2a", 0, 0, 0], ["In", "2a", 0.2284, 0, 0.6379], ["Sb", "2a", 0.2304, 0, 0.0294], ["Sb", "2a", 0.8893, 0, 0.2636], ["S", "2a", 0.4455, 0, 0.7499], ["S", "2a", 0.6428, 0, 0.4222]], "relaxed_in": "r²SCAN+rVV10", "starting_structure": "a calculated one from the Alexandria database"}, "ground_state": {"method": "r²SCAN+rVV10", "program": "dft", "energy_above_hull_meV_per_atom": 70, "magnetic_order": "none"}, "notes_on_the_results": {"notes": ["Its lines under 50 cm⁻¹ aren't counted among the strongest, in the shares or in the efficiencies. They lie close to the laser's own line, and their areas go nearly as the inverse square of an unsure frequency. As calculated, and in percent of the strongest line above 50 cm⁻¹, the area is 17 at 49 cm⁻¹.", "In the vibration at 119 cm⁻¹, with the largest move of an atom taken as 0.1 Å, the first-order changes of length include +0.03 Å for Sb–Sb (2.82 Å long) and +0.04 to +0.10 Å for In–Sb (2.83 to 2.86 Å long, and changing most at 2.86).", "For the three strongest lines above 50 cm⁻¹, the sites with at least 15% of the kinetic energy are: Sb2 (44%), In2 (23%) and In1 (20%) in the A′ line at 119 cm⁻¹; In2 (59%) and In1 (18%) in the A″ line at 62 cm⁻¹; S2 (37%), In1 (26%) and In2 (21%) in the A′ line at 87 cm⁻¹. An element's sites are numbered in the structure's order.", "With a least direct gap of only 1.11 eV in r²SCAN+rVV10, the Raman strengths are rough, and in our test a gap of 1.2 eV gave ZnO the wrong strongest line. They grow fast as a gap narrows, so any error in the gap shows in them, and a laser of 2.33 eV that is near the real gap, or above it, gives other strengths, by resonance.", "Polar modes are given at their transverse frequencies, with only the Raman area that is scattered within about 15 cm⁻¹ of those. Their longitudinal and oblique waves scatter at other frequencies, up to 322 cm⁻¹, and are left out of the lines, the total and the shares.", "The remaining notes are on the crystal's structure and ground state.", "The crystal lies 70 meV per atom above another structure of this formula, one from our own calculations in space group Pnma."]}, "run_times": {"this_property": ["r²SCAN+rVV10 finite-difference Γ-point phonons with their ground state (6 atoms, 160 k-points): 64 s on 16 vCPUs (AMD EPYC).", "r²SCAN DFPT permittivity and Born charges with their ground state (6 atoms, 160 k-points, further k-points of its own for the field's response): 52 s on 16 vCPUs (AMD EPYC).", "r²SCAN DFPT Raman tensors and χ⁽²⁾ with their ground state (6 atoms, 144 k-points, 1,008-point k-mesh for the density and further k-points of its own for the field's response): 6.9 min on 16 vCPUs (AMD EPYC).", "Together these used 2.4 vCPU-hours."]}}